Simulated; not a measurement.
{"what": "The passage of one K atom through monolayer 1T-PtS₂ with one S vacancy in the upper face.", "series": ["Metals through monolayer 1T-PtS₂ with one S vacancy in the upper face (the metal changes)", "K through openings in monolayer 1T-PtS₂ (the opening changes)", "K through sheets with one chalcogen vacancy in the upper face (the sheet changes)"], "method": "Plane-wave PAW DFT in our DFT code, with a smooth cutoff about 570 eV, Gaussian smearing of 0.01 eV, a dipole correction and a search for lower electronic states at each minimum and top. Structures, and every value that names no other method, are from r²SCAN+rVV10 on Γ alone, at its own lattice constant. The values of HSE06+rVV10, rev-vdW-DF2, RPBE are single points at those structures, and not their own minima or saddles. HSE06's rVV10 has our DFT code's own fitted damping. RPBE has no dispersion. Each value under energies includes the change that r²SCAN+rVV10 gave on a Γ-centred 3×3 k-mesh. The periodic cell is neutral, with one guest, and the sheet free-standing, with no substrate, metal film or field. Energies are static, with no zero-point or thermal terms, and with collinear spin and no spin–orbit coupling.", "search": "The learned potential PET-MAD-S 1.6 proposed the structures: it dropped the atom on up to ten spots of each face (or of one, where they're alike) and put it at 16 random places in the sheet, all within 2.6 Å of the defect's middle, and relaxed 15 ways through, of which 3 had their minima relaxed in DFT. The minima and tops given here were then relaxed in r²SCAN+rVV10, with every atom free and the cell fixed, the tops by a climbing elastic band. The atom was also dropped into the widest channel in r²SCAN+rVV10 itself. The path is the lowest over all those hops, which may be joined through copies by symmetry. Hops that looked far lower than the highest weren't climbed. No path was tried on which the atom stays behind in place of one of the sheet's, so a lower route may exist.", "lab_check": "The barriers are unchecked, as we found no measured one for a metal's passage through a known opening. Against related measurements, mostly on supported sheets or bulk crystals, r²SCAN+rVV10 missed two of our marks. Taking a top under the free atom's energy plus 0.3 eV as passable, it gave 4 of 5 reported outcomes (3 of them inferred with DFT's help), but not the only one that was blocked, Au at bilayer silica. For K on graphene it gave a binding 46% (0.46 eV) stronger, and a height just over 7% lower, than those on graphite, against marks of 25% and 7%. It met our marks on 6 bond lengths in graphene's holes (1.2% off on average; 4 are EXAFS fits of N-doped carbon powders) and on adatoms' sites and magnetism (5 of 6 right, but not Co's site).", "known_errors": "The search can miss a lower path or minimum. A second one, with other random starts and twice the effort, moved 5 of 58 random cases' barriers by over 0.1 eV: one down by 0.4 eV (53%), and four up by 8 to 14%. Another learned potential led DFT to a barrier over 0.1 eV lower in 2 of 27 (by 4 to 5%), and to such a deeper minimum in 1 of 28 (by 7% of its binding). Cells about twice as large moved 10 barriers by 0.05 eV on average (1.5% of their mean, but 45% of the smallest), and their binding energies by up to 7%, though the cases that depend most on the k-mesh weren't among them. In 4 cases VASP, on the same structures, differed by up to 0.02 eV in the barrier (at most 8%) and up to 0.13 eV in the binding energy (29% of that one).", "definitions": "A minimum counts if the guest has pulled none of the sheet's atoms from its place and lies within 3.4 Å of the defect's axis, or else only where no other was found. A landing is the lowest such one that an atom dropped from that side relaxed into, which can lie within the sheet, or at which the proposed paths stopped at over 1.8 Å from the middle on that side, if the way from there has the same top. A barrier is the path's top over that landing, so it leaves out the energy to get away again afterwards. The binding energy is the free atom's and the empty sheet's, less that of the deepest minimum that counts, which needn't lie on the path. A height is over the sheet's middle plane, as that lies about the atom. The solid metal is bcc K.", "empty_sheet": {"cell": "Pt16S31", "unstrained_lattice_constant_A": 3.524, "faces_are_alike": false, "widest_straight_channel_radius_to_the_nuclei_A": 1.98, "cell_moment_muB": {"r²SCAN+rVV10": 0.0, "HSE06+rVV10": 0.0, "rev-vdW-DF2": 0.0, "RPBE": 0.0}, "highest_filled_and_lowest_empty_level_from_the_upper_vacuum_eV": {"r²SCAN+rVV10": [-6.29, -5.02], "HSE06+rVV10": [-6.51, -4.86]}, "about": "This is the lowest form that was found from starts near the plain cut. One whose atoms have hopped to other sites could be lower.", "largest_move_as_the_opening_relaxed_A": 0.09}, "free_atom_moment_muB": {"r²SCAN+rVV10": 1.0, "HSE06+rVV10": 1.0, "rev-vdW-DF2": 1.0, "RPBE": 1.0}, "energies": {"barrier_from_above_eV": {"r²SCAN+rVV10": 5.24, "HSE06+rVV10": 5.16, "rev-vdW-DF2": 4.95, "RPBE": 5.13}, "barrier_from_below_eV": {"r²SCAN+rVV10": 5.06, "HSE06+rVV10": 5.03, "rev-vdW-DF2": 4.74, "RPBE": 4.95}, "binding_energy_eV": {"r²SCAN+rVV10": 3.16, "HSE06+rVV10": 3.16, "rev-vdW-DF2": 2.77, "RPBE": 2.4}, "top_over_the_free_atom_eV": {"r²SCAN+rVV10": 2.09, "HSE06+rVV10": 2.0, "rev-vdW-DF2": 2.17, "RPBE": 2.74}, "deepest_minimum_over_the_solid_metal_eV": {"r²SCAN+rVV10": -2.24}, "top_over_the_solid_metal_eV": {"r²SCAN+rVV10": 3.01}, "deepest_minimum_over_an_adatom_on_the_perfect_sheet_eV": {"r²SCAN+rVV10": -0.91, "HSE06+rVV10": -1.06, "rev-vdW-DF2": -0.77, "RPBE": -0.74}, "top_over_an_adatom_on_the_perfect_sheet_eV": {"r²SCAN+rVV10": 4.34, "HSE06+rVV10": 4.1, "rev-vdW-DF2": 4.18, "RPBE": 4.39}}, "agreement": {"barrier_from_above": "The 4 functionals span 0.29 eV (6% of r²SCAN+rVV10's value), and agree on the sign.", "binding_energy": "The 4 functionals span 0.76 eV (24% of r²SCAN+rVV10's value), and agree on the sign.", "top_over_the_free_atom": "The 4 functionals span 0.74 eV (35% of r²SCAN+rVV10's value), and agree on the sign."}, "rates": {"about": "log₁₀ of the passages a second of an atom at the upper landing, by Arrhenius's law with an assumed, and not calculated, attempt frequency of 10¹³ per second. It leaves out getting away on the far side, and the atom's leaving by easier ways.", "at_100_C": {"r²SCAN+rVV10": -57.8, "HSE06+rVV10": -56.7, "rev-vdW-DF2": -53.9, "RPBE": -56.3, "spread_in_decades": 3.9}, "at_400_C": {"r²SCAN+rVV10": -26.2, "HSE06+rVV10": -25.6, "rev-vdW-DF2": -24.1, "RPBE": -25.4, "spread_in_decades": 2.2}}, "landing_from_above": {"height_A": 2.82, "nearest_neighbours_A": {"Pt": [3.38, 3.39]}, "guest_hirshfeld_moment_muB": 0.01, "guest_bader_charge_e": 0.89, "largest_move_of_a_sheet_atom_A": 0.16, "cell_moment_muB": {"r²SCAN+rVV10": 1.0, "HSE06+rVV10": 1.0, "rev-vdW-DF2": 1.0, "RPBE": 1.0}, "highest_filled_and_lowest_empty_level_from_the_upper_vacuum_eV": {"r²SCAN+rVV10": [-4.61, -4.16], "HSE06+rVV10": [-5.02, -3.98]}}, "landing_from_below": {"height_A": -3.53, "nearest_neighbours_A": {"S": [3.1, 3.1, 3.12], "Pt": [3.53]}, "guest_hirshfeld_moment_muB": 0.0, "guest_bader_charge_e": 0.89, "largest_move_of_a_sheet_atom_A": 0.22, "cell_moment_muB": {"r²SCAN+rVV10": 1.0, "HSE06+rVV10": 1.0, "rev-vdW-DF2": 1.0, "RPBE": 1.0}, "highest_filled_and_lowest_empty_level_from_the_upper_vacuum_eV": {"r²SCAN+rVV10": [-5.56, -5.07], "HSE06+rVV10": [-5.99, -4.96]}}, "top_of_the_path": {"height_A": -0.35, "nearest_neighbours_A": {"S": [2.76, 2.76, 2.82], "Pt": [2.78, 2.92, 2.92]}, "guest_hirshfeld_moment_muB": 0.04, "guest_bader_charge_e": 0.74, "sheet_bonds_opened": ["Pt–S from 2.34 to 4.69 Å", "Pt–S from 2.34 to 4.69 Å"], "largest_move_of_a_sheet_atom_A": 1.97, "cell_moment_muB": {"r²SCAN+rVV10": 1.0, "HSE06+rVV10": 1.0, "rev-vdW-DF2": 1.0, "RPBE": 1.0}, "highest_filled_and_lowest_empty_level_from_the_upper_vacuum_eV": {"r²SCAN+rVV10": [-5.81, -5.47], "HSE06+rVV10": [-6.06, -5.32]}, "energy_of_bending_the_sheet_alone_eV": 4.8}, "path": {"about": "From above to below, in r²SCAN+rVV10, without the finer mesh. Energies count from the landing from above, and the images' include the smearing's entropy.", "steps": [{"minimum_eV": 0.0, "height_A": 2.82, "nearest_neighbours_A": {"Pt": [3.38, 3.39]}}, {"hop": "climbed", "top_eV": 5.19, "images_height_A": [2.82, 2.7, 2.65, 1.67, 0.62, -0.35, -1.79, -3.0, -3.9], "images_eV": [0.0, 1.15, 2.93, 3.73, 4.82, 5.19, 4.69, 3.51, 2.72], "images_cell_moment_muB": [1.0, 1.0, 1.0, 1.0, 1.0, 1.0, 1.0, 1.0, 1.0]}, {"minimum_eV": 2.72, "height_A": -3.9, "nearest_neighbours_A": {"S": [3.01, 3.01, 3.21]}}, {"hop": "not climbed, as it looked far lower than the highest"}, {"minimum_eV": 0.17, "height_A": -3.53, "nearest_neighbours_A": {"S": [3.1, 3.1, 3.12], "Pt": [3.53]}}], "crosses_this_far_from_the_axis_A": 1.1, "higher_paths_tops_eV": [6.15]}, "structures": {"about": "Cartesian positions in Å, from r²SCAN+rVV10, of the guest and of 24 of the sheet's atoms about its way.", "cell": [[14.094, 0.0, 0.0], [-7.047, 12.206, 0.0], [0.0, 0.0, 16.0]], "empty": ["Pt -1.71 0.99 -0.07", "S -1.75 -1.01 -1.29", "Pt -3.51 4.05 0.02", "S -1.72 3.00 1.23", "S -3.53 2.04 -1.23", "Pt 0.00 -1.98 -0.07", "S 1.73 -2.99 1.23", "S 0.00 -4.08 -1.23", "Pt 1.71 0.99 -0.07", "S 3.46 -0.01 1.23", "S 1.75 -1.01 -1.29", "Pt 0.00 4.06 -0.02", "S 1.72 3.00 1.23", "S 0.00 2.02 -1.29", "S -1.77 5.08 -1.25", "Pt 3.51 -2.03 -0.02", "S 3.53 2.04 -1.23", "S 1.77 5.08 -1.25", "Pt -5.26 1.01 0.02", "S -3.46 -0.01 1.23", "S -5.28 -1.01 -1.25", "Pt -3.51 -2.03 -0.02", "S -1.73 -2.99 1.23", "S -3.51 -4.07 -1.25"], "landing_from_above": ["K -0.33 -0.18 2.77", "Pt -1.69 1.01 -0.09", "S -1.73 -1.00 -1.29", "Pt -3.53 4.06 0.02", "S -1.73 3.00 1.21", "S -3.66 2.11 -1.30", "Pt 0.03 -1.97 -0.09", "S 1.73 -3.00 1.21", "S 0.00 -4.22 -1.30", "Pt 1.72 0.99 -0.07", "S 3.45 -0.02 1.25", "S 1.77 -1.01 -1.30", "Pt 0.00 4.06 -0.02", "S 1.70 2.99 1.25", "S 0.01 2.03 -1.29", "S -1.77 5.08 -1.25", "Pt 3.52 -2.03 -0.02", "S 3.54 2.05 -1.22", "S 1.77 5.08 -1.23", "Pt -5.27 1.02 0.03", "S -3.44 0.02 1.21", "S -5.28 -1.00 -1.24", "Pt -3.50 -2.02 -0.03", "S -1.71 -2.98 1.21", "S -3.51 -4.07 -1.24"], "landing_from_below": ["K -1.82 1.03 -3.55", "Pt -1.72 1.01 -0.01", "S -1.72 -1.00 -1.22", "Pt -3.53 4.07 -0.01", "S -1.76 3.02 1.22", "S -3.69 2.13 -1.34", "Pt 0.04 -2.01 -0.04", "S 1.75 -3.02 1.23", "S 0.00 -4.18 -1.28", "Pt 1.76 0.99 -0.03", "S 3.48 -0.02 1.25", "S 1.76 -1.01 -1.24", "Pt 0.00 4.06 -0.01", "S 1.73 3.01 1.26", "S 0.02 2.01 -1.22", "S -1.77 5.08 -1.26", "Pt 3.53 -2.04 -0.01", "S 3.55 2.05 -1.22", "S 1.77 5.08 -1.24", "Pt -5.29 1.02 0.00", "S -3.48 0.02 1.22", "S -5.27 -1.01 -1.25", "Pt -3.51 -2.02 -0.01", "S -1.72 -3.01 1.24", "S -3.51 -4.07 -1.24"], "top_of_the_path": ["K -0.92 0.53 -0.39", "Pt -2.61 1.51 1.60", "S -1.81 -1.73 -1.70", "Pt -3.52 4.17 0.20", "S -1.62 3.53 1.59", "S -3.36 1.94 -0.50", "Pt 0.02 -2.22 -0.28", "S 1.74 -3.00 1.12", "S 0.00 -4.27 -1.44", "Pt 1.94 1.09 -0.28", "S 3.47 0.00 1.12", "S 1.78 -1.03 -1.42", "Pt 0.08 4.13 -0.06", "S 1.83 3.03 1.12", "S 0.59 2.43 -1.70", "S -1.79 5.08 -1.18", "Pt 3.52 -2.03 -0.10", "S 3.70 2.13 -1.44", "S 1.79 5.12 -1.33", "Pt -5.37 0.96 0.20", "S -3.87 -0.36 1.59", "S -5.29 -0.99 -1.18", "Pt -3.53 -2.13 -0.06", "S -1.71 -3.10 1.11", "S -3.54 -4.11 -1.33"]}, "run_times": ["relaxation with r²SCAN+rVV10 in our DFT code (3 atoms): 8 s on 8 vCPUs (AMD EPYC).", "starting structures, relaxed by the learned potential PET-MAD-S 1.6 (47 atoms): 30 s on 4 vCPUs (AMD EPYC).", "r²SCAN+rVV10 relaxations in our DFT code, with searches for lower electronic states, 24 runs (47 to 48 atoms): 68 to 360 s each on 16 vCPUs (AMD EPYC, Intel Xeon).", "a search for resting places and paths, by the learned potential PET-MAD-S 1.6 (48 atoms): 783 s on 8 vCPUs (Intel Xeon).", "r²SCAN+rVV10 climbing elastic band in our DFT code, with a search for lower electronic states at its top, 3 runs (48 atoms): 911 to 5,160 s each on 16 vCPUs (AMD EPYC, Intel Xeon).", "single points in our DFT code, with searches for lower electronic states, by r²SCAN+rVV10, rev-vdW-DF2, RPBE, 5 runs (1 to 48 atoms): 86 to 1,637 s each on 16 vCPUs (AMD EPYC, Intel Xeon).", "HSE06+rVV10 single point in our DFT code, started from r²SCAN+rVV10's, with searches for lower electronic states, 3 runs (48 atoms): 50 to 54 s each on one H100.", "single points in our DFT code, with searches for lower electronic states, by r²SCAN+rVV10 (47 atoms): 118 s on 16 vCPUs (Intel Xeon).", "HSE06+rVV10 single point in our DFT code, started from r²SCAN+rVV10's, with searches for lower electronic states, 2 runs (1 to 47 atoms): 17 to 29 s each on one H200.", "r²SCAN+rVV10 relaxation of the solid metal in our DFT code (1 atoms): 26 s on 8 vCPUs (Intel Xeon)."]}